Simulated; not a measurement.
{"formula": "Ba4HfO6", "space_group": "R-3c", "property": "vacancy", "of": {"defect": "O vacancy", "charge": 0}, "method": {"name": "r²SCAN supercell, relaxed in a fixed cell", "program": "dft", "known_error": "In 25 pure metals the vacancy's energy was 0.3 eV from the measured one on average and up to 1.1 eV off, and O's in twelve oxides 0.8 eV and up to 1.9; no alloy or metallic compound was checked, and of magnetic compounds only two oxides, whose O vacancies were 0.3 and 0.9 eV too high."}, "notes": ["It is in a supercell of 66 atoms that repeats every 10.4 Å.", "In the compound the chemical potential of O is at most its element's, and wherever it is lower, the vacancy costs less by as much.", "Only the neutral defect was calculated, though in a crystal with a gap a charged one may cost less.", "The values leave out spin–orbit coupling.", "The remaining notes are on the crystal's structure and ground state.", "The gap in r²SCAN is typically 20 to 30% too narrow, by our tests."], "structure": {"cell": {"a": 10.391, "c": 12.909}, "sites": [["Ba", "6a", 0, 0, 0.25], ["Ba", "18e", 0.3612, 0, 0.25], ["Hf", "6b", 0, 0, 0], ["O", "36f", 0.0229, 0.1762, 0.4043]], "relaxed_in": "r²SCAN", "starting_structure": "a calculated one from the Alexandria database"}, "values": {"formation_energy_with_its_atom_put_in_its_element_eV": 6.5, "the_same_with_no_atom_moved_eV": 6.74, "element_as": "O₂ molecules", "change_of_net_moment_muB": 0.0}, "ground_state": {"method": "r²SCAN", "program": "dft", "energy_above_hull_meV_per_atom": 58, "magnetic_order": "none"}, "notes_on_the_results": {"notes": ["Relaxing moves the nearest atom, Hf, by 0.14 Å outwards.", "The crystal's gap in r²SCAN is 3.52 eV, and the vacancy leaves 2.0 electrons in it, about 2.9 eV above the valence band.", "A learned potential (PET-OMat) gave DFT its first guess, and found no other low minimum by pushing the atoms around this vacancy."]}, "run_times": {"this_property": ["The learned potential PET-OMat, relaxations of a supercell with a vacancy (65 atoms, 1 defect position): 31 s on 16 vCPUs (AMD EPYC).", "r²SCAN relaxation in a fixed cell, 2 runs (9 k-points): 52 s (66 atoms, 5 steps) and 84 s (65 atoms, 6 steps) on 16 vCPUs (Intel Xeon).", "r²SCAN single point, 4 runs (65 atoms): from 30 s (9 k-points) to 3.4 min (9 k-points, spin-polarised) on 16 vCPUs (Intel Xeon), summing to 7.2 min.", "r²SCAN single point, 2 runs (22 atoms): 13 s (27 k-points) and 21 s (54 k-points) on 4 vCPUs (Intel Xeon).", "Together these used 2.7 vCPU-hours.", "Its runs, timed or not, include those on the perfect crystal, but not any shared ones behind its element's energy."]}}